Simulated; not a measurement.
{"formula": "Co3MnN4", "space_group": "I-42m", "property": "Bader charges", "method": {"name": "r²SCAN, with Bader's analysis of the density", "program": "our DFT code", "known_error": "In our tests on over 100 crystals, our DFT code's and VASP's mean charges of an element differed by 0.01 e in the median, and by about 0.3 e at most, in perchlorates, where our DFT code's match a calculation with all the electrons."}, "notes": ["A Bader charge is not an oxidation state: in a salt it's usually smaller, and in an alloy it also counts how the atoms share the space.", "Our own script averages the atoms' charges, and gives any maximum of the density on a bond between two like atoms of a non-metal or metalloid to those atoms.", "Electrons between the atoms, as in an electride, count as an atom's unless the density has a maximum there.", "The remaining notes are on the crystal's structure and ground state.", "r²SCAN can give a metal moments that are too large, or that the real one lacks, and can choose the wrong order.", "r²SCAN puts the magnetic metals Cr, Fe and Co too low in energy beside many of their compounds, so this crystal's energy above the hull may be too high."], "caution": "The crystal's structure or ground state is in some doubt; see the notes after the results.", "values": {"mean_charges_e": {"Co": 1.11, "Mn": 1.49, "N": -1.21}, "mean_basin_volumes_Å3": {"Co": 9.3, "Mn": 8.2, "N": 10.7}}, "structure": {"cell": {"a": 4.291, "c": 8.602}, "sites": [["Co", "2a", 0, 0, 0], ["Co", "4d", 0, 0.5, 0.25], ["Mn", "2b", 0, 0, 0.5], ["N", "8i", 0.2413, 0.2413, 0.3785]], "relaxed_in": "r²SCAN", "starting_structure": "a calculated one from the Alexandria database"}, "ground_state": {"method": "r²SCAN", "program": "our DFT code", "energy_above_hull_meV_per_atom": 106, "magnetic_order": "ferrimagnetic"}, "notes_on_the_results": {"notes": ["The remaining notes are on the crystal's structure and ground state.", "Against the structure on which the magnetic orders were first compared, the lowest one's relaxation strains the crystal by up to 1.2%."]}, "run_times": {"this_property": ["Our DFT code, r²SCAN single point with Bader charges (8 atoms, 1,024 k-points, spin-polarised): 95 s on 4 vCPUs (AMD EPYC)."]}}